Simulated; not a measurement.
{"formula": "C15H9BrCl2O", "space_group": "P-1", "property": "spin–orbit splittings at the band edges", "method": {"name": "r²SCAN with spin–orbit coupling", "program": "dft", "known_error": "In our tests on 11 semiconductors with no atom heavier than tellurium, r²SCAN's split-off energies were typically 5% under the measured ones (in Carrier and Wei, arXiv:cond-mat/0403409), while its gaps are usually too narrow, and its spin splittings have had only one test against measurement (Sakano et al., arXiv:1205.3005)."}, "notes": ["The bands, and so the gap, were made self-consistent with spin–orbit coupling, with no atom moved.", "The crystal has an inversion, which with time reversal keeps every level twofold, so no band's spins are split.", "Coordinates of k are in the reciprocal axes of the conventional cell.", "The remaining notes are on the crystal's structure and ground state.", "In a crystal of molecules, the gap in r²SCAN+rVV10 was typically 35 to 45% narrower than by G₀W₀ in our tests."], "structure": {"cell": {"a": 5.835, "b": 7.466, "c": 14.687, "alpha": 82.67, "beta": 88.97, "gamma": 88.17}, "sites": [["C", "2i", 0.0131, 0.2953, 0.46], ["C", "2i", 0.0427, 0.4863, 0.2112], ["C", "2i", 0.0597, 0.6098, 0.6307], ["C", "2i", 0.0992, 0.3977, 0.2968], ["C", "2i", 0.1134, 0.8387, 0.3883], ["C", "2i", 0.1668, 0.7769, 0.4758], ["C", "2i", 0.1719, 0.4258, 0.802], ["C", "2i", 0.1921, 0.9415, 0.2259], ["C", "2i", 0.276, 0.5257, 0.6448], ["C", "2i", 0.265, 0.9221, 0.3174], ["C", "2i", 0.33, 0.4317, 0.7297], ["C", "2i", 0.3292, 0.0186, 0.1546], ["C", "2i", 0.3824, 0.9327, 0.735], ["C", "2i", 0.4586, 0.919, 0.825], ["C", "2i", 0.4807, 0.9866, 0.3357], ["H", "2i", 0.0626, 0.1778, 0.6318], ["H", "2i", 0.0254, 0.8938, 0.2106], ["H", "2i", 0.2663, 0.3317, 0.3077], ["H", "2i", 0.2183, 0.8794, 0.7207], ["H", "2i", 0.2714, 0.0304, 0.0844], ["H", "2i", 0.341, 0.7788, 0.5002], ["H", "2i", 0.4017, 0.529, 0.5894], ["H", "2i", 0.4943, 0.3619, 0.741], ["H", "2i", 0.4586, 0.0254, 0.5944], ["O", "2i", 0.2186, 0.2776, 0.4781], ["Br", "2i", 0.2723, 0.8095, 0.9219], ["Cl", "2i", 0.2393, 0.3084, 0.9068], ["Cl", "2i", 0.2368, 0.4893, 0.1217]], "relaxed_in": "r²SCAN+rVV10", "starting_structure": "a measured one from the Crystallography Open Database"}, "values": {"r²SCAN_gap_without_the_coupling_eV": 2.24, "r²SCAN_gap_with_the_coupling_eV": 2.23, "valence_top_at": "zone-boundary point k = (0.5, 0.5, 0)", "conduction_bottom_at": "zone-boundary point k = (0.5, 0.5, 0.5)", "valence_spin_splitting_meV": 0, "valence_spin_splitting_coefficient_α_eV_Å": 0, "conduction_spin_splitting_meV": 0, "conduction_spin_splitting_coefficient_α_eV_Å": 0}, "ground_state": {"method": "r²SCAN+rVV10", "program": "dft", "energy_above_hull_meV_per_atom": 230, "magnetic_order": "none"}, "notes_on_the_results": {"notes": ["Without the coupling, neither edge is a threefold level that lies clear of the other bands, so no split-off energy is given.", "The remaining notes are on the crystal's structure and ground state.", "Its volume ends 6% smaller than in the measured structure from which it began. The calculation leaves out thermal and zero-point expansion."]}, "run_times": {"this_property": ["r²SCAN single point, 2 runs (56 atoms): 10 s (18 k-points) and 11 s (70 k-points) on 16 vCPUs.", "r²SCAN single point with band energies, 2 runs (56 atoms, 18 k-points): 22 s (bands at 72 k-points) and 28 s (bands at 45 k-points) on 16 vCPUs (Intel Xeon).", "r²SCAN+SOC single point with band energies (56 atoms, 18 k-points, with a search for the band edges over many further k-points): 19 s on 16 vCPUs (AMD EPYC).", "Together these used 24 vCPU-minutes."]}}